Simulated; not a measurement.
{"material": "amorphous Y₀.₆Ga₀.₄O₁.₅ on monolayer MoTe₂", "family": "amorphous insulators on monolayer channels", "design": {"channel": "MoTe2", "host": "Y", "guest": "Ga", "share": 0.4, "nitrogen": 0}, "what": "one periodic stack of amorphous Y₀.₆Ga₀.₄O₁.₅ and monolayer MoTe₂, with two interfaces", "formula": "Ga23Mo12Y35H8O91Te24", "method": "A stack is periodic, with one perfect trigonal prismatic sheet of 12 formula units between the two faces of a film of the insulator. The film was melted and quenched alone by the learned potential PET-MAD, with every mass set to 25 u, and four hydrogens on each face, which extra anions balance (two H₂O in an oxide). Restraints kept it within 21 Å, the anions apart, and each hydrogen on an anion near its face. That potential, with D3's dispersion, laid the sheet on the film and set the stack's height. Then r²SCAN+rVV10 relaxed its atoms for up to about eight steps at Γ, and r²SCAN at one other k-point lined up the sheet and the film's middle by the potentials at their atoms. The insulator's edges are medians over 6 cells of the glass alone, which PET-MAD quenched and r²SCAN relaxed. They are from PBE0 with 1/ε∞ of exact exchange, in one snapshot of PET-MAD's zero-point and 300 K vibrations. The sheet is cut from the 2H crystal, as r²SCAN+rVV10 relaxes that. Its edges are the free sheet's in HSE06, each moved as spin–orbit coupling moves r²SCAN's. The code is our DFT code, but for the crystal, the spin–orbit shifts and the glass's ε∞, which are VASP's.", "check_against_measurements": {"summary": "This method failed its check, against 20 barriers for holes by photoemission on MoS₂ and WS₂ of one or more layers. A change of insulator was 1.31 eV off (root mean square), where 0.5 was allowed and predicting no change gives 1.28. The values were 1.0 eV off, and the worst, one each of TiO₂ and ZnO, 2.5 eV. Three changes of channel on silica were 0.95 eV off, against 0.57. Six conduction edges by internal photoemission were from 0.4 eV too low to 1.4 eV too high. These figures are from before hydrogen was tethered to the anions in the melt. The channel's gap, which the barrier for electrons subtracts, is unchecked, as are the density, the permittivity and the bonds.", "properties": {}}, "caveats": ["The barriers rest on the dipoles of the film's faces, which the potential and the assumed amount of hydrogen set, and the standard errors leave that out. The potential feels no long-range field, and nothing keeps a film unpolarised. So a stack's barriers are for the film's middle, between faces whose own can differ by 2 eV. An insulator that is grown on a sheet may meet it quite differently, and its screening of the sheet's gap isn't included.", "A stack has a gap if r²SCAN gives it over 0.3 eV at its one k-point. The others are averaged in, and the mean is unsound if they are the majority.", "By our own rule, a cell is partly crystallised if its cations' strongest Bragg peak is over half a perfect crystal's. Glassy ones have 0.15 to 0.4 of it, and some lie between.", "The hybrid's gaps of these glasses can miss those of real films by about 2 eV either way. Silica's is 9.9 eV against a measured 8.9 (Afanas'ev and Stesmans, 2000).", "The quick quench leaves defects in some films, such as molecules of water, or silicon with under four anions."], "this_stack": {"electron_barrier_ev": 1.963, "hole_barrier_ev": 2.146, "r2scan_gap_at_one_k_point_ev": 1.497}, "mean_of_all_stacks": {"electron_barrier_ev": 1.876, "hole_barrier_ev": 2.233, "percent_with_a_gap": 100.0}, "partly_crystallised": false, "strongest_bragg_peak_of_the_cations": 0.206, "closest_pair_across_without_hydrogen": {"atoms": "Te–O", "angstrom": 3.02}, "hydrogens_on_no_anion": 0, "oxygens_with_two_or_more_hydrogens": 0, "quench_ps": 15.6, "structure_from_learned_potential": {"lattice_angstrom": [[12.271, 0.0, 0.0], [-6.135, 10.627, 0.0], [0.0, 0.0, 24.448]], "sites_fractional": [["Mo", 0.1434, 0.6661, 0.0642], ["Te", 0.8099, 0.3332, 0.9892], ["Te", 0.8109, 0.3308, 0.1368], ["Mo", 0.3088, 0.9969, 0.0641], ["Te", 0.9762, 0.6662, 0.9908], ["Te", 0.977, 0.6643, 0.139], ["Mo", 0.1437, 0.1678, 0.0657], ["Te", 0.809, 0.8309, 0.9912], ["Te", 0.8091, 0.8342, 0.1387], ["Mo", 0.3084, 0.4971, 0.0645], ["Te", 0.9783, 0.1659, 0.99], ["Te", 0.9766, 0.1673, 0.1374], ["Mo", 0.4747, 0.833, 0.0642], ["Te", 0.1443, 0.4995, 0.99], ["Te", 0.1421, 0.4981, 0.1373], ["Mo", 0.4733, 0.33, 0.065], ["Te", 0.138, 0.9976, 0.9947], ["Te", 0.1422, 0.9975, 0.1379], ["Mo", 0.6424, 0.6676, 0.0649], ["Te", 0.3097, 0.331, 0.9906], ["Te", 0.3093, 0.3324, 0.1396], ["Mo", 0.8105, 0.9994, 0.064], ["Te", 0.4744, 0.6653, 0.9921], ["Te", 0.4733, 0.6659, 0.1374], ["Mo", 0.6438, 0.1663, 0.0632], ["Te", 0.3089, 0.8322, 0.9896], ["Te", 0.3094, 0.832, 0.1381], ["Mo", 0.8123, 0.4985, 0.0643], ["Te", 0.4743, 0.1651, 0.9903], ["Te", 0.4764, 0.1641, 0.1368], ["Mo", 0.9727, 0.8288, 0.0657], ["Te", 0.6423, 0.498, 0.9925], ["Te", 0.6434, 0.4987, 0.1357], ["Mo", 0.9767, 0.3328, 0.0631], ["Te", 0.6428, 0.9983, 0.9905], ["Te", 0.6434, 0.9997, 0.137], ["O", 0.7685, 0.3508, 0.5686], ["O", 0.5944, 0.4935, 0.5739], ["O", 0.9846, 0.7346, 0.7339], ["O", 0.1881, 0.8085, 0.6843], ["O", 0.3195, 0.1729, 0.3464], ["Ga", 0.5711, 0.8613, 0.7813], ["O", 0.6787, 0.8763, 0.507], ["Ga", 0.0352, 0.9908, 0.8051], ["O", 0.3307, 0.577, 0.6291], ["O", 0.1393, 0.1514, 0.8367], ["Y", 0.2003, 0.5936, 0.3513], ["Y", 0.4332, 0.1177, 0.6459], ["Y", 0.0093, 0.3948, 0.4965], ["O", 0.7587, 0.5905, 0.7717], ["O", 0.1422, 0.2382, 0.3496], ["O", 0.172, 0.6935, 0.5826], ["Ga", 0.3313, 0.7066, 0.5853], ["O", 0.3967, 0.4868, 0.5167], ["Ga", 0.1445, 0.8256, 0.6062], ["O", 0.4063, 0.7996, 0.803], ["O", 0.3266, 0.474, 0.8548], ["O", 0.4659, 0.3346, 0.2635], ["O", 0.2787, 0.9828, 0.5888], ["O", 0.2683, 0.1512, 0.5054], ["O", 0.7855, 0.0023, 0.6493], ["O", 0.9642, 0.4902, 0.7267], ["O", 0.6386, 0.0292, 0.7638], ["O", 0.5424, 0.5964, 0.7898], ["Y", 0.7334, 0.9937, 0.331], ["Y", 0.8375, 0.8596, 0.6225], ["O", 0.3666, 0.8082, 0.3786], ["Ga", 0.7174, 0.7244, 0.775], ["Y", 0.4999, 0.8472, 0.459], ["O", 0.3396, 0.5391, 0.3308], ["O", 0.5414, 0.867, 0.2989], ["O", 0.0265, 0.9349, 0.3359], ["Ga", 0.0913, 0.6598, 0.7362], ["O", 0.8969, 0.2598, 0.6822], ["O", 0.2756, 0.9899, 0.4229], ["Y", 0.3603, 0.3685, 0.3343], ["Ga", 0.1223, 0.9165, 0.7046], ["O", 0.4928, 0.5024, 0.6861], ["Y", 0.6859, 0.2075, 0.4006], ["O", 0.8151, 0.5404, 0.644], ["Y", 0.7452, 0.5749, 0.3988], ["O", 0.5066, 0.0896, 0.3413], ["O", 0.6828, 0.291, 0.7604], ["O", 0.5029, 0.2046, 0.5571], ["O", 0.7665, 0.4111, 0.3826], ["O", 0.5605, 0.3181, 0.6739], ["O", 0.0978, 0.2651, 0.5083], ["Y", 0.1944, 0.2093, 0.723], ["Y", 0.4692, 0.3428, 0.5039], ["O", 0.2917, 0.9236, 0.2872], ["Y", 0.3533, 0.1271, 0.2647], ["O", 0.9197, 0.2354, 0.8041], ["O", 0.4966, 0.7405, 0.719], ["Ga", 0.6481, 0.1823, 0.5555], ["Ga", 0.947, 0.7015, 0.8121], ["Ga", 0.5584, 0.1233, 0.771], ["Y", 0.8771, 0.3857, 0.8022], ["O", 0.1539, 0.6656, 0.272], ["O", 0.1049, 0.7118, 0.3782], ["O", 0.1884, 0.5026, 0.4395], ["O", 0.0708, 0.4762, 0.8434], ["Y", 0.1575, 0.1778, 0.444], ["Ga", 0.4064, 0.1238, 0.3878], ["Y", 0.5423, 0.6854, 0.3363], ["Y", 0.6204, 0.9406, 0.5868], ["Y", 0.5944, 0.6648, 0.5227], ["O", 0.9725, 0.0296, 0.5778], ["O", 0.5773, 0.5199, 0.3459], ["O", 0.7687, 0.7519, 0.7006], ["Y", 0.1124, 0.3204, 0.8373], ["O", 0.9771, 0.9822, 0.4642], ["Y", 0.8354, 0.0862, 0.7365], ["Ga", 0.9416, 0.8324, 0.4975], ["Y", 0.2422, 0.3944, 0.5754], ["O", 0.4921, 0.6638, 0.4301], ["O", 0.996, 0.0495, 0.7422], ["Ga", 0.5025, 0.4031, 0.631], ["Y", 0.5601, 0.4134, 0.7573], ["O", 0.6226, 0.1309, 0.6311], ["O", 0.0732, 0.8212, 0.53], ["Y", 0.7886, 0.5352, 0.5502], ["Ga", 0.08, 0.0932, 0.3056], ["O", 0.4598, 0.1008, 0.831], ["O", 0.2297, 0.0805, 0.6742], ["O", 0.813, 0.7396, 0.5464], ["Ga", 0.9032, 0.8994, 0.3897], ["O", 0.5203, 0.3854, 0.8527], ["O", 0.5116, 0.2093, 0.4443], ["O", 0.6163, 0.7486, 0.6085], ["O", 0.0629, 0.4033, 0.588], ["O", 0.8669, 0.6134, 0.3087], ["Y", 0.7598, 0.3336, 0.6623], ["Y", 0.373, 0.8245, 0.7032], ["Ga", 0.871, 0.4639, 0.3223], ["O", 0.1671, 0.9682, 0.7768], ["Ga", 0.2423, 0.8321, 0.4114], ["Y", 0.2943, 0.9074, 0.8181], ["O", 0.1884, 0.3846, 0.7536], ["O", 0.2735, 0.8016, 0.4822], ["Y", 0.6497, 0.4923, 0.2683], ["O", 0.8928, 0.758, 0.4285], ["Ga", 0.4292, 0.9192, 0.3176], ["O", 0.9079, 0.0632, 0.3863], ["O", 0.1121, 0.7168, 0.8113], ["O", 0.6166, 0.6532, 0.254], ["Y", 0.3662, 0.0338, 0.5076], ["O", 0.6582, 0.5145, 0.4766], ["O", 0.3436, 0.3616, 0.4257], ["O", 0.6257, 0.6495, 0.8979], ["O", 0.7858, 0.1383, 0.5449], ["O", 0.4289, 0.8575, 0.6222], ["Y", 0.0944, 0.4284, 0.6815], ["Ga", 0.1145, 0.698, 0.5103], ["O", 0.7793, 0.1902, 0.3277], ["O", 0.1316, 0.2595, 0.6461], ["Y", 0.3458, 0.5795, 0.7775], ["O", 0.2472, 0.9913, 0.8853], ["Y", 0.0692, 0.7815, 0.3052], ["O", 0.2207, 0.6235, 0.724], ["O", 0.7184, 0.8692, 0.7953], ["O", 0.7563, 0.3784, 0.2644], ["O", 0.4388, 0.7291, 0.5317], ["O", 0.3495, 0.295, 0.5985], ["Y", 0.1698, 0.0953, 0.5887], ["Ga", 0.8313, 0.6426, 0.6991], ["Ga", 0.345, 0.511, 0.4472], ["Ga", 0.496, 0.5195, 0.8603], ["O", 0.009, 0.4481, 0.3319], ["O", 0.9154, 0.8296, 0.8273], ["O", 0.0277, 0.8651, 0.6384], ["O", 0.6598, 0.0087, 0.4136], ["O", 0.4189, 0.0155, 0.7267], ["Y", 0.3507, 0.1975, 0.8467], ["Y", 0.8247, 0.052, 0.4709], ["Ga", 0.5022, 0.6473, 0.6592], ["O", 0.5389, 0.0161, 0.5186], ["O", 0.739, 0.8182, 0.3605], ["Y", 0.9353, 0.1782, 0.6045], ["O", 0.9694, 0.5549, 0.5001], ["O", 0.1792, 0.1115, 0.248], ["O", 0.9313, 0.0962, 0.2799], ["O", 0.3697, 0.2644, 0.765], ["O", 0.8818, 0.2577, 0.4372], ["Y", 0.9703, 0.2608, 0.3552], ["O", 0.8745, 0.5491, 0.8537], ["H", 0.2165, 0.7129, 0.2447], ["H", 0.6365, 0.7104, 0.224], ["H", 0.7321, 0.2907, 0.2695], ["H", 0.9398, 0.119, 0.2417], ["H", 0.0991, 0.5649, 0.8487], ["H", 0.6451, 0.7292, 0.8818], ["H", 0.1607, 0.9531, 0.8966], ["H", 0.7896, 0.5302, 0.8621]]}, "structure_after_r2scan": {"lattice_angstrom": [[12.271, 0.0, 0.0], [-6.135, 10.627, 0.0], [0.0, 0.0, 24.448]], "sites_fractional": [["Mo", 0.111, 0.6535, 0.0624], ["Te", 0.7779, 0.3179, 0.9864], ["Te", 0.7779, 0.3158, 0.1356], ["Mo", 0.2766, 0.9817, 0.0624], ["Te", 0.9441, 0.6515, 0.9879], ["Te", 0.9439, 0.6496, 0.137], ["Mo", 0.112, 0.154, 0.0638], ["Te", 0.776, 0.8172, 0.9877], ["Te", 0.7779, 0.821, 0.1368], ["Mo", 0.2795, 0.4831, 0.063], ["Te", 0.9468, 0.1521, 0.988], ["Te", 0.9441, 0.1527, 0.1355], ["Mo", 0.4402, 0.816, 0.0626], ["Te", 0.1126, 0.4849, 0.9896], ["Te", 0.1099, 0.4838, 0.1351], ["Mo", 0.4401, 0.3153, 0.0642], ["Te", 0.1059, 0.9827, 0.9919], ["Te", 0.1069, 0.9803, 0.1354], ["Mo", 0.6105, 0.6572, 0.0632], ["Te", 0.278, 0.3165, 0.9891], ["Te", 0.2768, 0.3178, 0.1389], ["Mo", 0.7804, 0.985, 0.0618], ["Te", 0.4425, 0.6514, 0.9891], ["Te", 0.4415, 0.6518, 0.1372], ["Mo", 0.6125, 0.1538, 0.0611], ["Te", 0.2767, 0.8177, 0.9878], ["Te", 0.2763, 0.817, 0.1367], ["Mo", 0.7818, 0.4829, 0.062], ["Te", 0.4421, 0.1517, 0.9892], ["Te", 0.4443, 0.1488, 0.1352], ["Mo", 0.9374, 0.8123, 0.0628], ["Te", 0.6101, 0.4854, 0.9919], ["Te", 0.6134, 0.4864, 0.1336], ["Mo", 0.9417, 0.3163, 0.0614], ["Te", 0.6104, 0.9833, 0.989], ["Te", 0.6114, 0.9853, 0.1345], ["O", 0.7726, 0.3552, 0.5695], ["O", 0.6018, 0.495, 0.5732], ["O", 0.9846, 0.7389, 0.7406], ["O", 0.1942, 0.8154, 0.6868], ["O", 0.3285, 0.1768, 0.3483], ["Ga", 0.5774, 0.8598, 0.7854], ["O", 0.6888, 0.8814, 0.5078], ["Ga", 0.0519, 0.0028, 0.8109], ["O", 0.336, 0.5823, 0.629], ["O", 0.1501, 0.1609, 0.8423], ["Y", 0.2088, 0.5974, 0.3518], ["Y", 0.4403, 0.1123, 0.6461], ["Y", 0.0194, 0.3989, 0.4956], ["O", 0.7389, 0.5805, 0.7677], ["O", 0.1526, 0.2418, 0.3481], ["O", 0.1781, 0.6978, 0.5849], ["Ga", 0.339, 0.7147, 0.5856], ["O", 0.4059, 0.4927, 0.5165], ["Ga", 0.1468, 0.8286, 0.6077], ["O", 0.4118, 0.8031, 0.8036], ["O", 0.3199, 0.4688, 0.8587], ["O", 0.4764, 0.3368, 0.2648], ["O", 0.2817, 0.9843, 0.5889], ["O", 0.2767, 0.1532, 0.5043], ["O", 0.7947, 0.0078, 0.6503], ["O", 0.9706, 0.4982, 0.723], ["O", 0.6523, 0.0281, 0.7687], ["O", 0.5165, 0.5725, 0.7872], ["Y", 0.7444, 0.997, 0.3312], ["Y", 0.8421, 0.8614, 0.6226], ["O", 0.3761, 0.8113, 0.3807], ["Ga", 0.6801, 0.6977, 0.7655], ["Y", 0.5116, 0.8527, 0.4594], ["O", 0.3489, 0.5428, 0.3332], ["O", 0.5512, 0.8696, 0.3011], ["O", 0.0381, 0.9396, 0.3372], ["Ga", 0.0964, 0.667, 0.7352], ["O", 0.9061, 0.2667, 0.6824], ["O", 0.2865, 0.9925, 0.4234], ["Y", 0.3708, 0.3728, 0.3347], ["Ga", 0.1296, 0.9248, 0.7056], ["O", 0.4997, 0.5024, 0.684], ["Y", 0.6967, 0.2115, 0.4009], ["O", 0.821, 0.5471, 0.6452], ["Y", 0.754, 0.5782, 0.3993], ["O", 0.5167, 0.0942, 0.3424], ["O", 0.6939, 0.2908, 0.7584], ["O", 0.5076, 0.2051, 0.5589], ["O", 0.7743, 0.4139, 0.382], ["O", 0.5619, 0.3141, 0.6734], ["O", 0.1082, 0.2681, 0.5076], ["Y", 0.1989, 0.2133, 0.723], ["Y", 0.4776, 0.346, 0.5041], ["O", 0.3029, 0.9254, 0.289], ["Y", 0.3663, 0.1293, 0.2672], ["O", 0.9244, 0.2422, 0.805], ["O", 0.5039, 0.7396, 0.7208], ["Ga", 0.6552, 0.1861, 0.5562], ["Ga", 0.9829, 0.7295, 0.8191], ["Ga", 0.5724, 0.1246, 0.7726], ["Y", 0.8889, 0.3957, 0.7986], ["O", 0.1639, 0.6712, 0.2728], ["O", 0.1131, 0.7134, 0.3804], ["O", 0.1976, 0.5061, 0.4396], ["O", 0.0916, 0.491, 0.8349], ["Y", 0.1667, 0.1802, 0.4428], ["Ga", 0.4168, 0.1285, 0.3893], ["Y", 0.5515, 0.6894, 0.3371], ["Y", 0.6277, 0.9441, 0.587], ["Y", 0.6022, 0.6684, 0.5232], ["O", 0.9794, 0.0326, 0.5778], ["O", 0.5873, 0.5243, 0.3462], ["O", 0.7679, 0.7525, 0.6995], ["Y", 0.1155, 0.3214, 0.8386], ["O", 0.9875, 0.9864, 0.4649], ["Y", 0.8463, 0.0977, 0.7359], ["Ga", 0.9474, 0.8359, 0.4983], ["Y", 0.2505, 0.4006, 0.5741], ["O", 0.5027, 0.669, 0.4308], ["O", 0.003, 0.0569, 0.7486], ["Ga", 0.509, 0.4023, 0.6297], ["Y", 0.5556, 0.403, 0.7566], ["O", 0.6325, 0.1334, 0.6317], ["O", 0.0731, 0.8177, 0.5331], ["Y", 0.7971, 0.5409, 0.5508], ["Ga", 0.092, 0.096, 0.3047], ["O", 0.4733, 0.1101, 0.8313], ["O", 0.2372, 0.0859, 0.6735], ["O", 0.8178, 0.743, 0.5468], ["Ga", 0.9135, 0.9036, 0.3904], ["O", 0.5206, 0.3835, 0.854], ["O", 0.5224, 0.2131, 0.4456], ["O", 0.6206, 0.7519, 0.6094], ["O", 0.0705, 0.4074, 0.5869], ["O", 0.8786, 0.619, 0.3095], ["Y", 0.7667, 0.3405, 0.6619], ["Y", 0.3798, 0.823, 0.7043], ["Ga", 0.8808, 0.4685, 0.3223], ["O", 0.1782, 0.9783, 0.7766], ["Ga", 0.2507, 0.8337, 0.4133], ["Y", 0.3102, 0.9194, 0.8168], ["O", 0.1903, 0.3859, 0.7534], ["O", 0.2792, 0.8047, 0.4846], ["Y", 0.6579, 0.4966, 0.2683], ["O", 0.9009, 0.7612, 0.4295], ["Ga", 0.4404, 0.923, 0.3201], ["O", 0.9185, 0.0676, 0.387], ["O", 0.135, 0.7275, 0.8098], ["O", 0.6173, 0.652, 0.2539], ["Y", 0.374, 0.0364, 0.5084], ["O", 0.6669, 0.5179, 0.4766], ["O", 0.353, 0.3654, 0.426], ["O", 0.6127, 0.6508, 0.8957], ["O", 0.7942, 0.1439, 0.5446], ["O", 0.4361, 0.8653, 0.6235], ["Y", 0.1041, 0.4356, 0.6797], ["Ga", 0.1201, 0.7, 0.5123], ["O", 0.7899, 0.1932, 0.3277], ["O", 0.139, 0.2634, 0.6451], ["Y", 0.3348, 0.5803, 0.7835], ["O", 0.253, 0.9927, 0.8855], ["Y", 0.0783, 0.7855, 0.3078], ["O", 0.2246, 0.6267, 0.723], ["O", 0.7049, 0.8358, 0.8046], ["O", 0.7668, 0.3849, 0.2641], ["O", 0.449, 0.7376, 0.533], ["O", 0.3556, 0.3007, 0.5959], ["Y", 0.179, 0.1032, 0.5876], ["Ga", 0.8341, 0.6445, 0.7027], ["Ga", 0.3551, 0.5154, 0.4465], ["Ga", 0.4893, 0.513, 0.8605], ["O", 0.0185, 0.4521, 0.3321], ["O", 0.9705, 0.8564, 0.8496], ["O", 0.0294, 0.8649, 0.6418], ["O", 0.6708, 0.013, 0.4139], ["O", 0.4323, 0.0167, 0.7283], ["Y", 0.3544, 0.1984, 0.8496], ["Y", 0.8361, 0.0576, 0.4715], ["Ga", 0.5052, 0.6468, 0.6592], ["O", 0.5475, 0.0201, 0.519], ["O", 0.7499, 0.8223, 0.3605], ["Y", 0.9427, 0.1823, 0.6044], ["O", 0.977, 0.5559, 0.5007], ["O", 0.192, 0.1092, 0.2481], ["O", 0.9423, 0.0975, 0.2801], ["O", 0.3666, 0.2594, 0.767], ["O", 0.892, 0.2615, 0.4366], ["Y", 0.9809, 0.2646, 0.3548], ["O", 0.8865, 0.5636, 0.8457], ["H", 0.2332, 0.7327, 0.2512], ["H", 0.6306, 0.7079, 0.2239], ["H", 0.7408, 0.2966, 0.2686], ["H", 0.9473, 0.1182, 0.2417], ["H", 0.1157, 0.5782, 0.842], ["H", 0.6484, 0.7243, 0.872], ["H", 0.1626, 0.9508, 0.8905], ["H", 0.8007, 0.5474, 0.8475]]}, "definitions": "The barrier for holes is the channel's valence edge less the insulator's, and that for electrons is the insulator's conduction edge less the channel's. By our own rule, the glass's valence edge passes over one filled level for every 20 anions, which in oxides usually puts it 0.2 to 0.7 eV under the highest, and with nitrogen can put it further. Its conduction edge passes over up to as many empty levels that are spread over fewer than ten atoms.", "run_times": ["r²SCAN and HSE06 on the channel in our DFT code, 2 runs (3 to 12 atoms): 17 to 235 s each on 16 vCPUs (AMD EPYC, Intel Xeon).", "melt, quench and vibrations of the glass with PET-MAD, 6 runs (105 atoms): 2,072 to 2,583 s each on 4 vCPUs (AMD EPYC).", "r²SCAN relaxation of the glass in our DFT code, 6 runs (105 atoms): 153 to 570 s each on 16 vCPUs (AMD EPYC, Intel Xeon).", "levels of the glass in our DFT code, once with HSE06 and twice with dielectric-dependent PBE0, 6 runs (105 atoms): 259 to 563 s each on 16 vCPUs (AMD EPYC, Intel Xeon).", "melt and quench of the film with PET-MAD, 16 runs (157 atoms): 2,466 to 3,402 s each on 4 vCPUs (AMD EPYC).", "relaxation of the sheet on the film with PET-MAD and D3, 16 runs (193 atoms): 459 to 888 s each on 4 vCPUs (AMD EPYC, Intel Xeon).", "r²SCAN+rVV10 relaxation of the stack in our DFT code, 15 runs (193 atoms): 101 to 223 s each on 16 vCPUs (AMD EPYC, Intel Xeon).", "r²SCAN+rVV10 relaxation of the stack in our DFT code, with no result as it stopped with an error, 2 runs: 400 to 484 s each on 16 vCPUs (AMD EPYC)."]}